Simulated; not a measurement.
{"series": "on amorphous SiO₂ with 4.1 OH per nm²: BCl₃ loses one Cl after another, the first as it arrives from the gas", "what_changes": "the number of ligands already lost", "about": "These values are gathered from the members' own records, and the series may have further members that aren't given here. A pair of members is compared in the methods that have both. The methods disagree on it if two put it in opposite orders, each by more than any stated margin, and it's otherwise too close to tell if one is within that margin. Signs are counted likewise. A percentage is null where the mean size is within the margin. Agreement between methods doesn't show that they're right.", "quantities": [{"quantity": "the barrier from the lowest earlier minimum on the surface to the saddle, in eV", "methods_and_checks": ["Plane-wave PAW DFT on slabs in the DFT code, with no zero-point terms. A learned potential proposed the structures, r²SCAN+rVV10 converged them, and any other method is a single point on those. This sort of step missed our check against measurements. Against 4 measured apparent activation energies, of silanes with silica's OH and of water with Al–CH₃, with zero-point terms added, r²SCAN+rVV10 was off by 0.27 eV on average (31% of their mean size), and too low in 2. On the same structures the error was 0.26 eV (30%) in HSE06-D3(BJ), 0.28 eV (33%) in rev-vdW-DF2, 0.48 eV (56%) in RPBE. Of 5 differences over 0.3 eV between those cases, r²SCAN+rVV10 had the right sign in 3, and was off by 0.45 eV (55%) on average. One reference was measured in supercritical CO₂, and one is our slope through two measured rates. No barrier of a metal precursor, or on a nitride, was checked. As a rough test of energies, one molecule's ligand exchanges in r²SCAN+rVV10 released this share of a whole cycle's measured heat, which includes the film's condensation: 72% for Al₂O₃. RPBE has no dispersion term, so can put a state that dispersion binds, as it does a large adsorbed molecule, far too high. The methods' agreement is therefore also counted without it. A value “on a cluster” is a hybrid's on the slab, corrected to the named method on a cluster that is cut from it, and so isn't independent of that hybrid's."], "members": [{"member": "0", "note": "It lies at whichever site of one amorphous patch its own search chose, so a difference from another member can be that of their sites.", "r²SCAN+rVV10": 0.3, "CCSD(T) on a cluster": 0.41, "HSE06-D3(BJ)": 0.38, "rev-vdW-DF2": 0.3, "RPBE": 0.35, "ωB97M-V": 0.37}, {"member": "1", "note": "Its first exchange was kept to paired silanols, and so may be at another site than that exchange's own record has. It lies at whichever site of one amorphous patch its own search chose, so a difference from another member can be that of their sites.", "r²SCAN+rVV10": 0.56, "CCSD(T) on a cluster": 0.67, "HSE06-D3(BJ)": 0.6, "rev-vdW-DF2": 0.51, "RPBE": 0.57, "ωB97M-V": 0.64}, {"member": "2", "note": "Its own record lists a doubt. Its step draws two distant sites together, and its energies may be far lower at a closer pair. Its first exchange was kept to paired silanols, and so may be at another site than that exchange's own record has. It lies at whichever site of one amorphous patch its own search chose, so a difference from another member can be that of their sites.", "r²SCAN+rVV10": 1.84, "CCSD(T) on a cluster": 2.04, "HSE06-D3(BJ)": 1.92, "rev-vdW-DF2": 1.81, "RPBE": 1.97, "ωB97M-V": 1.96}], "agreement": {"margin": 0.03, "all methods but CCSD(T) on a cluster and RPBE": {"on_each_member's_sign": {"agree": 3, "disagree": 0}, "on_each_pair's_order": {"agree": 3, "disagree": 0}}, "all methods": {"on_each_member's_sign": {"agree": 3, "disagree": 0}, "on_each_pair's_order": {"agree": 3, "disagree": 0}}, "HSE06-D3(BJ) against r²SCAN+rVV10": {"on_each_member's_sign": {"agree": 3, "disagree": 0}, "on_each_pair's_order": {"agree": 3, "disagree": 0}, "mean_difference": 0.0667, "mean_absolute_difference_as_percent_of_the_mean_size": 7.4, "mean_absolute_difference_in_changes_between_members_as_percent_of_their_mean_size": 2.6}, "rev-vdW-DF2 against r²SCAN+rVV10": {"on_each_member's_sign": {"agree": 3, "disagree": 0}, "on_each_pair's_order": {"agree": 3, "disagree": 0}, "mean_difference": -0.0267, "mean_absolute_difference_as_percent_of_the_mean_size": 3.0, "mean_absolute_difference_in_changes_between_members_as_percent_of_their_mean_size": 3.2}, "ωB97M-V against r²SCAN+rVV10": {"on_each_member's_sign": {"agree": 3, "disagree": 0}, "on_each_pair's_order": {"agree": 3, "disagree": 0}, "mean_difference": 0.09, "mean_absolute_difference_as_percent_of_the_mean_size": 10.0, "mean_absolute_difference_in_changes_between_members_as_percent_of_their_mean_size": 3.2}, "CCSD(T) on a cluster against r²SCAN+rVV10": {"on_each_member's_sign": {"agree": 3, "disagree": 0}, "on_each_pair's_order": {"agree": 3, "disagree": 0}, "mean_difference": 0.14, "mean_absolute_difference_as_percent_of_the_mean_size": 15.6, "mean_absolute_difference_in_changes_between_members_as_percent_of_their_mean_size": 5.8}, "RPBE against r²SCAN+rVV10": {"on_each_member's_sign": {"agree": 3, "disagree": 0}, "on_each_pair's_order": {"agree": 3, "disagree": 0}, "mean_difference": 0.0633, "mean_absolute_difference_as_percent_of_the_mean_size": 7.0, "mean_absolute_difference_in_changes_between_members_as_percent_of_their_mean_size": 7.8}}}, {"quantity": "the largest rise on the whole way from the reactants to the products, any desorption included, in eV", "methods_and_checks": ["Plane-wave PAW DFT on slabs in the DFT code, with no zero-point terms. A learned potential proposed the structures, r²SCAN+rVV10 converged them, and any other method is a single point on those. This sort of step missed our check against measurements. Against 4 measured apparent activation energies, of silanes with silica's OH and of water with Al–CH₃, with zero-point terms added, r²SCAN+rVV10 was off by 0.27 eV on average (31% of their mean size), and too low in 2. On the same structures the error was 0.26 eV (30%) in HSE06-D3(BJ), 0.28 eV (33%) in rev-vdW-DF2, 0.48 eV (56%) in RPBE. Of 5 differences over 0.3 eV between those cases, r²SCAN+rVV10 had the right sign in 3, and was off by 0.45 eV (55%) on average. One reference was measured in supercritical CO₂, and one is our slope through two measured rates. No barrier of a metal precursor, or on a nitride, was checked. As a rough test of energies, one molecule's ligand exchanges in r²SCAN+rVV10 released this share of a whole cycle's measured heat, which includes the film's condensation: 72% for Al₂O₃. RPBE has no dispersion term, so can put a state that dispersion binds, as it does a large adsorbed molecule, far too high. The methods' agreement is therefore also counted without it. A value “on a cluster” is a hybrid's on the slab, corrected to the named method on a cluster that is cut from it, and so isn't independent of that hybrid's."], "members": [{"member": "0", "note": "It lies at whichever site of one amorphous patch its own search chose, so a difference from another member can be that of their sites.", "r²SCAN+rVV10": 0.4, "CCSD(T) on a cluster": 0.41, "HSE06-D3(BJ)": 0.4, "rev-vdW-DF2": 0.33, "RPBE": 0.4, "ωB97M-V": 0.37}, {"member": "1", "note": "Its first exchange was kept to paired silanols, and so may be at another site than that exchange's own record has. It lies at whichever site of one amorphous patch its own search chose, so a difference from another member can be that of their sites.", "r²SCAN+rVV10": 0.56, "CCSD(T) on a cluster": 0.67, "HSE06-D3(BJ)": 0.6, "rev-vdW-DF2": 0.51, "RPBE": 0.57, "ωB97M-V": 0.64}, {"member": "2", "note": "Its own record lists a doubt. Its step draws two distant sites together, and its energies may be far lower at a closer pair. Its first exchange was kept to paired silanols, and so may be at another site than that exchange's own record has. It lies at whichever site of one amorphous patch its own search chose, so a difference from another member can be that of their sites.", "r²SCAN+rVV10": 1.84, "CCSD(T) on a cluster": 2.04, "HSE06-D3(BJ)": 1.92, "rev-vdW-DF2": 1.81, "RPBE": 1.97, "ωB97M-V": 1.96}], "agreement": {"margin": 0.03, "all methods but CCSD(T) on a cluster and RPBE": {"on_each_member's_sign": {"agree": 3, "disagree": 0}, "on_each_pair's_order": {"agree": 3, "disagree": 0}}, "all methods": {"on_each_member's_sign": {"agree": 3, "disagree": 0}, "on_each_pair's_order": {"agree": 3, "disagree": 0}}, "HSE06-D3(BJ) against r²SCAN+rVV10": {"on_each_member's_sign": {"agree": 3, "disagree": 0}, "on_each_pair's_order": {"agree": 3, "disagree": 0}, "mean_difference": 0.04, "mean_absolute_difference_as_percent_of_the_mean_size": 4.3, "mean_absolute_difference_in_changes_between_members_as_percent_of_their_mean_size": 5.6}, "rev-vdW-DF2 against r²SCAN+rVV10": {"on_each_member's_sign": {"agree": 3, "disagree": 0}, "on_each_pair's_order": {"agree": 3, "disagree": 0}, "mean_difference": -0.05, "mean_absolute_difference_as_percent_of_the_mean_size": 5.4, "mean_absolute_difference_in_changes_between_members_as_percent_of_their_mean_size": 2.8}, "ωB97M-V against r²SCAN+rVV10": {"on_each_member's_sign": {"agree": 3, "disagree": 0}, "on_each_pair's_order": {"agree": 3, "disagree": 0}, "mean_difference": 0.0567, "mean_absolute_difference_as_percent_of_the_mean_size": 8.2, "mean_absolute_difference_in_changes_between_members_as_percent_of_their_mean_size": 10.4}, "CCSD(T) on a cluster against r²SCAN+rVV10": {"on_each_member's_sign": {"agree": 3, "disagree": 0}, "on_each_pair's_order": {"agree": 3, "disagree": 0}, "mean_difference": 0.107, "mean_absolute_difference_as_percent_of_the_mean_size": 11.4, "mean_absolute_difference_in_changes_between_members_as_percent_of_their_mean_size": 13.2}, "RPBE against r²SCAN+rVV10": {"on_each_member's_sign": {"agree": 3, "disagree": 0}, "on_each_pair's_order": {"agree": 3, "disagree": 0}, "mean_difference": 0.0467, "mean_absolute_difference_as_percent_of_the_mean_size": 5.0, "mean_absolute_difference_in_changes_between_members_as_percent_of_their_mean_size": 9.0}}}, {"quantity": "the reaction energy, in eV", "methods_and_checks": ["Plane-wave PAW DFT on slabs in the DFT code, with no zero-point terms. A learned potential proposed the structures, r²SCAN+rVV10 converged them, and any other method is a single point on those. This sort of step missed our check against measurements. Against 4 measured apparent activation energies, of silanes with silica's OH and of water with Al–CH₃, with zero-point terms added, r²SCAN+rVV10 was off by 0.27 eV on average (31% of their mean size), and too low in 2. On the same structures the error was 0.26 eV (30%) in HSE06-D3(BJ), 0.28 eV (33%) in rev-vdW-DF2, 0.48 eV (56%) in RPBE. Of 5 differences over 0.3 eV between those cases, r²SCAN+rVV10 had the right sign in 3, and was off by 0.45 eV (55%) on average. One reference was measured in supercritical CO₂, and one is our slope through two measured rates. No barrier of a metal precursor, or on a nitride, was checked. As a rough test of energies, one molecule's ligand exchanges in r²SCAN+rVV10 released this share of a whole cycle's measured heat, which includes the film's condensation: 72% for Al₂O₃. RPBE has no dispersion term, so can put a state that dispersion binds, as it does a large adsorbed molecule, far too high. The methods' agreement is therefore also counted without it. A value “on a cluster” is a hybrid's on the slab, corrected to the named method on a cluster that is cut from it, and so isn't independent of that hybrid's."], "members": [{"member": "0", "note": "It lies at whichever site of one amorphous patch its own search chose, so a difference from another member can be that of their sites.", "r²SCAN+rVV10": -0.67, "HSE06-D3(BJ)": -0.72, "rev-vdW-DF2": -0.63, "RPBE": -0.26, "ωB97M-V": -0.72}, {"member": "1", "note": "Its first exchange was kept to paired silanols, and so may be at another site than that exchange's own record has. It lies at whichever site of one amorphous patch its own search chose, so a difference from another member can be that of their sites.", "r²SCAN+rVV10": -0.03, "CCSD(T) on a cluster": -0.13, "HSE06-D3(BJ)": -0.03, "rev-vdW-DF2": -0.12, "RPBE": -0.55, "ωB97M-V": -0.08}, {"member": "2", "note": "Its own record lists a doubt. Its step draws two distant sites together, and its energies may be far lower at a closer pair. Its first exchange was kept to paired silanols, and so may be at another site than that exchange's own record has. It lies at whichever site of one amorphous patch its own search chose, so a difference from another member can be that of their sites.", "r²SCAN+rVV10": 1.53, "CCSD(T) on a cluster": 1.48, "HSE06-D3(BJ)": 1.54, "rev-vdW-DF2": 1.46, "RPBE": 1.32, "ωB97M-V": 1.47}], "agreement": {"margin": 0.03, "all methods but RPBE and CCSD(T) on a cluster": {"on_each_member's_sign": {"agree": 2, "disagree": 0, "too_close_to_tell": 1}, "on_each_pair's_order": {"agree": 3, "disagree": 0}}, "all methods": {"on_each_member's_sign": {"agree": 2, "disagree": 0, "too_close_to_tell": 1}, "on_each_pair's_order": {"agree": 2, "disagree": 1}}, "HSE06-D3(BJ) against r²SCAN+rVV10": {"on_each_member's_sign": {"agree": 2, "disagree": 0, "too_close_to_tell": 1}, "on_each_pair's_order": {"agree": 3, "disagree": 0}, "mean_difference": -0.0133, "mean_absolute_difference_as_percent_of_the_mean_size": 2.7, "mean_absolute_difference_in_changes_between_members_as_percent_of_their_mean_size": 2.7}, "rev-vdW-DF2 against r²SCAN+rVV10": {"on_each_member's_sign": {"agree": 2, "disagree": 0, "too_close_to_tell": 1}, "on_each_pair's_order": {"agree": 3, "disagree": 0}, "mean_difference": -0.04, "mean_absolute_difference_as_percent_of_the_mean_size": 9.0, "mean_absolute_difference_in_changes_between_members_as_percent_of_their_mean_size": 5.9}, "ωB97M-V against r²SCAN+rVV10": {"on_each_member's_sign": {"agree": 2, "disagree": 0, "too_close_to_tell": 1}, "on_each_pair's_order": {"agree": 3, "disagree": 0}, "mean_difference": -0.0533, "mean_absolute_difference_as_percent_of_the_mean_size": 7.2, "mean_absolute_difference_in_changes_between_members_as_percent_of_their_mean_size": 0.5}, "RPBE against r²SCAN+rVV10": {"on_each_member's_sign": {"agree": 2, "disagree": 0, "too_close_to_tell": 1}, "on_each_pair's_order": {"agree": 2, "disagree": 1}, "mean_difference": -0.107, "mean_absolute_difference_as_percent_of_the_mean_size": 51.1, "mean_absolute_difference_in_changes_between_members_as_percent_of_their_mean_size": 42.3}, "CCSD(T) on a cluster against r²SCAN+rVV10": {"on_each_member's_sign": {"agree": 1, "disagree": 0, "too_close_to_tell": 1}, "on_each_pair's_order": {"agree": 1, "disagree": 0}, "mean_difference": -0.075, "mean_absolute_difference_as_percent_of_the_mean_size": 9.6, "mean_absolute_difference_in_changes_between_members_as_percent_of_their_mean_size": 3.2}}}]}